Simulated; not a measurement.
{"formula": "Th4OsRhTe2", "space_group": "P2/m", "property": "orbital make-up of the electronic states", "method": {"name": "r²SCAN+rVV10, with Löwdin's projections of the states", "program": "our DFT code", "known_error": "In our tests on 61 crystals, our DFT code and VASP agreed within 0.05 eV on a centre and 1 point on a share nine times in ten, but another choice of orbitals often changes a share by 10 to 60% of itself, and typically moves a centre by 0.1 eV, or by 0.3 for an early metal's d and 0.7 for a metal's p."}, "notes": ["Our DFT code projects the states on free atoms' orbitals, made orthogonal by Löwdin's method, and our own script averages over energy, so counts and shares are approximate.", "A shell's centre is the mean energy of the middle 80% of its filled states, over all its element's atoms, and its marks are the means around their 10% and 90% points. Its count includes its share of the bonds, so a formally empty shell has one too.", "Energies are from the Fermi level, and states are counted down to −12 eV, or −17 for Th 6d, Te 5s and Te 5p. A shell may have gaps between its marks, so its centre is a mean and needn't be a level. Weight in a distant band can pull a mark far out, and the centre too.", "Densities of states are of both spins, and are converged to about 5%, except beside narrow peaks and in dips. Those at the Fermi level are averaged over about 0.1 eV, so beside a steep edge they take in its tail.", "The rest of the states lies in shells that aren't named, such as most elements' outer s, or in no orbital, as between the atoms. Most metals' empty p shells aren't projected on, so their neighbours' counts and shares take in part of that weight.", "The d shell of Th is wide enough to take in part of the neighbours' states, so its weight in the filled states and at the Fermi level can be too high.", "The f shell of Th is empty in the free atom, so its count is mixed in from other states, and its weight in the filled states and at the Fermi level depends much on the projection."], "structure": {"cell": {"a": 7.214, "b": 4.174, "c": 8.044, "beta": 107.43}, "sites": [["Th", "2m", 0.2627, 0, 0.8], ["Th", "2n", 0.2295, 0.5, 0.2], ["Os", "1a", 0, 0, 0], ["Rh", "1e", 0.5, 0.5, 0], ["Te", "1f", 0, 0.5, 0.5], ["Te", "1g", 0.5, 0, 0.5]], "relaxed_in": "r²SCAN+rVV10", "starting_structure": "a calculated one from the Alexandria database"}, "values": {"filled_shells": {"Th 6d": {"electrons_per_atom": 2.6, "centre_eV": -2.75, "lower_mark_eV": -5.3, "upper_mark_eV": -0.5}, "Th 5f": {"electrons_per_atom": 0.6, "centre_eV": -2.24, "lower_mark_eV": -3.6, "upper_mark_eV": -0.5}, "Os 5d": {"electrons_per_atom": 7.0, "centre_eV": -2.53, "lower_mark_eV": -3.6, "upper_mark_eV": -1.9}, "Rh 4d": {"electrons_per_atom": 8.2, "centre_eV": -3.25, "lower_mark_eV": -4.0, "upper_mark_eV": -2.5}, "Te 5s": {"electrons_per_atom": 1.6, "centre_eV": -11.86, "lower_mark_eV": -12.1, "upper_mark_eV": -10.7}, "Te 5p": {"electrons_per_atom": 4.4, "centre_eV": -3.56, "lower_mark_eV": -4.8, "upper_mark_eV": -1.9}}, "states_at_the_fermi_level_per_eV_per_atom": 0.52, "mean_states_per_eV_per_atom_in_ranges_from_the_fermi_level": {"−1.5 to 0 eV": 0.4, "−0.3 to 0 eV": 0.39, "0 to 0.3 eV": 0.77, "0 to 1.5 eV": 0.89}, "shares_at_the_fermi_level_percent": {"Th 6d": 59, "Th 5f": 18, "Te 5p": 3, "Os 5d": 1, "Rh 4d": 1, "Te 5s": 1, "the rest": 17}, "states_at_the_fermi_level_per_eV_per_atom_of_its_element": {"Th 6d": 0.62, "Th 5f": 0.18, "Os 5d": 0.059, "Rh 4d": 0.056, "Te 5s": 0.012, "Te 5p": 0.061}}, "ground_state": {"method": "r²SCAN+rVV10", "program": "our DFT code", "energy_above_hull_meV_per_atom": 0, "magnetic_order": "none"}, "notes_on_the_results": {"notes": ["Within 1.5 eV of the Fermi level the density of states, per eV and atom and averaged over about 0.1 eV, is highest (1.36) at +0.80 eV. Within 1.5 eV of the Fermi level it is lowest (0.13) at the lower end of that range.", "These states are calculated without spin–orbit coupling, which would split Os 5d, Te 5p, Th 5f and Th 6d."]}, "run_times": {"this_property": ["Our DFT code, r²SCAN+rVV10 single point with density of states (8 atoms, 225 k-points, 1,440-point k-mesh for the density of states): 77 s on 16 vCPUs (Intel Xeon)."]}}